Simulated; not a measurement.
{"formula": "Sr3WO6", "space_group": "P2_1/c", "property": "lattice thermal conductivity", "of": {"temperature_K": 300}, "method": {"name": "the phonons' Boltzmann equation with three-phonon, four-phonon and isotope scattering, and wave-like tunnelling between branches, on forces from r²SCAN", "program": "The DFT code, phono3py 4.13 and FourPhonon 1.3, with our own scripts for the force constants", "known_error": "In our test of r²SCAN near 300 K on 7 crystals with such strongly damped phonons, it was typically a factor of 1.4 from the measured value, and mostly too low."}, "notes": ["The crystal is taken as perfectly ordered, and any mixing of its elements on one kind of site, as in a solid solution, would usually lower the conductivity, and greatly if their masses differ widely.", "The conductivity is a mean over directions, for the perfect lattice as it is at 0 K, whether or not that survives to this temperature.", "The force constants were fitted to the forces in 70 randomly displaced supercells, with Born charges found by perturbation theory with r²SCAN.", "The strongest bonds set the cubic forces' share, which says little of a loosely held atom.", "The carriers' medians are weighted by the heat that each mode carries, and that of the free path needn't be the product of the other two. These medians follow whichever modes still carry the heat, so more scattering can raise them.", "Branches are counted from the lowest at each wavevector.", "The phonons' mesh has 315 wavevectors, and a listed mode's share of the heat is that of all its equivalent wavevectors together. The modes nearest Γ also stand for the longer waves that the mesh misses, so their shares, and those of the lowest frequencies, depend on the mesh. The four-phonon rates are sampled at random, so the lifetime and share of a mode that is scattered mostly that way can be far off.", "Tunnelling between branches is in the conductivity, and is left out of the shares of the heat and of the medians.", "The grains' walls are taken to scatter every phonon. The values by axis within one grain have the bulk crystal's tunnelling.", "An element's sites are numbered in the order in which the structure lists them.", "Wavevectors q are in the reciprocal axes of the conventional cell.", "The values leave out spin–orbit coupling.", "The remaining notes are on the crystal's structure and ground state.", "In a wide-gap oxide of Ti, V, Nb, Ta, Mo or W, the gap in r²SCAN is typically 0 to 15% below the measured edge of absorption, by our tests."], "caution": "Some of these results are doubtful; see the notes after them.", "values": {"conductivity_W_per_m_K": 1.7, "conductivity_by_axis_W_per_m_K": {"a": 1.6, "b": 1.6, "c": 1.6}, "principal_conductivities_W_per_m_K": [1.6, 1.6, 1.8], "isotopically_pure_conductivity_W_per_m_K": 1.7, "conductivity_in_100_nm_grains_W_per_m_K": 1.5, "conductivity_by_axis_within_one_100_nm_grain_W_per_m_K": {"a": 1.4, "b": 1.4, "c": 1.5}, "frequency_below_which_heat_is_carried_in_100_nm_grains_cm-1": {"50%": 59, "90%": 206}, "percent_of_heat_by_the_lowest_three_branches_in_100_nm_grains": 59, "lattice_thermal_diffusivity_mm2_per_s": 0.73, "isochoric_heat_capacity_MJ_per_m3_K": 2.29, "heat_carriers": {"median_free_path_nm": 11, "median_speed_km_per_s": 2.6, "median_lifetime_ps": 3.7, "percent_of_heat_capacity_that_carries_half_the_heat": 0.61}, "frequency_below_which_heat_is_carried_cm-1": {"50%": 51, "90%": 179}, "percent_of_heat_by_frequency_cm-1": {"0 to 50": 49, "50 to 100": 28, "100 to 150": 11, "150 to 200": 4, "200 to 250": 1, "250 to 300": 1, "300 to 350": 1, "350 to 400": 2, "over 400": 3}, "percent_of_heat_by_branch": {"1": 21, "2": 22, "3": 23, "4": 2, "5": 2, "6": 2, "7 to 60": 27}, "modes_that_carry_the_most_heat": [{"branch": 3, "at": "q = (0, 0, 1/5)", "equivalent_wavevectors": 2, "frequency_cm-1": 44, "speed_km_per_s": 5.3, "lifetime_ps": 11, "percent_of_heat": 4.3}, {"branch": 3, "at": "q = (1/9, 0, −1/45)", "equivalent_wavevectors": 2, "frequency_cm-1": 41, "speed_km_per_s": 5.5, "lifetime_ps": 10, "percent_of_heat": 4.0}, {"branch": 1, "at": "q = (0, 1/7, 0)", "equivalent_wavevectors": 2, "frequency_cm-1": 22, "speed_km_per_s": 2.7, "lifetime_ps": 29, "percent_of_heat": 3.2}, {"branch": 3, "at": "q = (0, 1/7, 0)", "equivalent_wavevectors": 2, "frequency_cm-1": 44, "speed_km_per_s": 5.3, "lifetime_ps": 7.5, "percent_of_heat": 3.1}, {"branch": 3, "at": "q = (1/9, 1/7, −1/45)", "equivalent_wavevectors": 4, "frequency_cm-1": 58, "speed_km_per_s": 4.9, "lifetime_ps": 5.1, "percent_of_heat": 2.9}, {"branch": 2, "at": "q = (0, 1/7, 0)", "equivalent_wavevectors": 2, "frequency_cm-1": 27, "speed_km_per_s": 3.3, "lifetime_ps": 15, "percent_of_heat": 2.5}, {"branch": 3, "at": "q = (0, 1/7, 1/5)", "equivalent_wavevectors": 4, "frequency_cm-1": 61, "speed_km_per_s": 5.1, "lifetime_ps": 4.0, "percent_of_heat": 2.4}, {"branch": 2, "at": "q = (0, 0, 1/5)", "equivalent_wavevectors": 2, "frequency_cm-1": 24, "speed_km_per_s": 3.0, "lifetime_ps": 19, "percent_of_heat": 2.2}], "heat_capacity_weighted_anharmonic_linewidth_percent_of_frequency": 5.0, "cubic_forces_at_classical_thermal_displacements_percent_of_harmonic": 16, "four_phonon_percent_of_heat_carrying_phonons_scattering": 20, "tunnelling_percent_of_conductivity": 28}, "structure": {"cell": {"a": 5.821, "b": 6.07, "c": 10.18, "beta": 124.89}, "sites": [["Sr", "2a", 0, 0, 0], ["Sr", "4e", 0.2314, 0.0519, 0.7454], ["W", "2d", 0.5, 0, 0.5], ["O", "4e", 0.1858, 0.1731, 0.4552], ["O", "4e", 0.2697, 0.7371, 0.4355], ["O", "4e", 0.385, 0.0467, 0.2828]], "relaxed_in": "r²SCAN", "starting_structure": "a calculated one from the Materials Project"}, "ground_state": {"method": "r²SCAN", "program": "dft", "energy_above_hull_meV_per_atom": 6, "magnetic_order": "none"}, "notes_on_the_results": {"notes": ["The direction of the lowest principal value lies 19° from a.", "The conductivity would be 20% higher without four-phonon scattering, and unchanged in the relaxation-time approximation.", "Our own correction for the longest sound waves, which phono3py's mesh samples poorly, gives 13% of the conductivity.", "Tunnelling isn't calculated again for the mean values without four-phonon scattering, with one isotope of each element and in grains, but is held at 0.47 W/(m K).", "By the fitted force constants, the lowest optical mode at Γ is 70 cm⁻¹, with 45% of its kinetic energy on W, 34% on Sr (31% on Sr2) and 21% on O (12% on O1); and the lowest mode of the waves that double the cell, at q = (1/2, 0, 0), is 15 cm⁻¹, with 68% of its kinetic energy on Sr (34% on Sr1 and 34% on Sr2) and 32% on O (15% on O3 and 11% on O2). Under 40 cm⁻¹ the fit can be off by tens of cm⁻¹, and can hide a weak instability.", "At 300 K its phonons are strongly damped. Heat then also shifts their frequencies, which is left out, and can change the value by a third or more.", "In its harmonic spectrum, by frozen waves, a mode at Γ or on the zone's boundary is too soft, beside the calculation's noise, to be sure of its frequency or that it's real.", "The remaining notes are on the crystal's structure and ground state.", "The crystal lies 6 meV per atom above another structure of this formula, one from the Materials Project in space group P1."]}, "run_times": {"this_property": ["Drawing of randomly displaced supercells: 2 s on 4 vCPUs (Intel Xeon).", "r²SCAN single point, 64 runs: from 8 s (80 atoms, 3 k-points) to 40 s (100 atoms, 2×2×2 k-mesh) on 16 vCPUs, summing to 17 min.", "r²SCAN single point, 10 runs (60 atoms, 4 k-points): 18 to 38 s each on 4 vCPUs (AMD EPYC), summing to 4.1 min.", "r²SCAN DFPT permittivity and Born charges with their ground state (20 atoms, 36 k-points, further k-points of its own for the field's response): 24 s on 16 vCPUs (AMD EPYC).", "phono3py and FourPhonon, phonon Boltzmann transport with three-phonon scattering and randomly sampled four-phonon processes, after a fit of force constants to given forces (20 atoms, 315 three-phonon q-points): 4.9 min on 16 vCPUs (Intel Xeon).", "Together these used 6.2 vCPU-hours."]}}